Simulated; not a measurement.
{"formula": "Ta3Mo13", "space_group": "Amm2", "property": "plasma frequency and Fermi velocity", "method": {"name": "r²SCAN", "program": "The DFT code and BoltzTraP2 26.3.1", "known_error": "In our tests on 28 metals, its plasma frequencies missed the measured ones by 13% in the median and were mostly too high, most of all in the magnets Fe and FeSn, at 1.7 and 2.6 times the measured."}, "notes": ["BoltzTraP2 interpolated the bands from 2496 irreducible k-points. The sums over the Fermi surface are at 300 K, without spin–orbit coupling. The plasma frequency is Drude's, unscreened. All electrons are taken to have one mean free path λ, which isn't calculated. Correlations that make electrons heavier are left out."], "structure": {"cell": {"a": 8.983, "b": 6.353, "c": 8.983}, "sites": [["Ta", "2a", 0, 0, 0], ["Ta", "4c", 0.2506, 0, 0.2479], ["Mo", "2a", 0, 0, 0.4973], ["Mo", "2b", 0.5, 0, 0.4974], ["Mo", "2b", 0.5, 0, 0.9997], ["Mo", "4c", 0.2508, 0, 0.7492], ["Mo", "4d", 0, 0.2471, 0.7486], ["Mo", "4e", 0.5, 0.2471, 0.7486], ["Mo", "8f", 0.2528, 0.2486, 0.4986]], "relaxed_in": "r²SCAN", "starting_structure": "a calculated one from the Alexandria database"}, "values": {"plasma_frequency_eV": 7.06, "rms_fermi_velocity_1e5_m_per_s": 8.0, "resistivity_times_mean_free_path_1e-16_ohm_m2": 8.4, "lowest_plasma_frequency_eV": 6.86, "highest_plasma_frequency_eV": 7.22, "resistivity_times_mean_free_path_along_best_axis_1e-16_ohm_m2": 8.1, "resistivity_times_mean_free_path_along_worst_axis_1e-16_ohm_m2": 8.98}, "ground_state": {"method": "r²SCAN", "program": "dft", "energy_above_hull_meV_per_atom": 10, "magnetic_order": "none"}, "notes_on_the_results": {"notes": ["The plasma frequency is 7.22 eV along b, 7.08 along c and 6.86 along a, with a root mean square of 7.06. On their own k-mesh, these sums have 0.48 states per eV and atom at the Fermi level.", "The resistivity times λ is 8.10 × 10⁻¹⁶ Ω m² along b, 8.16 along c and 8.98 along a, with a harmonic mean of 8.40."]}, "run_times": {"this_property": ["r²SCAN single point with band energies, 13 runs (16 atoms, 180 k-points): from 18 s (bands at 64 k-points) to 96 s (bands at 389 k-points) on 16 vCPUs, summing to 14 min.", "BoltzTraP2, band interpolation and Boltzmann transport, 5 runs (16 atoms): from 9 s (18 bands, 64 irreducible k-points) to 51 s (18 bands, 2,496 irreducible k-points) on 4 vCPUs (AMD EPYC), summing to 99 s.", "Together these used 4.0 vCPU-hours."]}}